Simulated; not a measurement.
{"material": "amorphous La₀.₈Y₀.₂O₁.₀₉N₀.₂₇ on InAs", "family": "amorphous insulators on silicon, germanium and other cubic channels", "design": {"channel": "InAs", "host": "La", "guest": "Y", "share": 0.2, "nitrogen": 0.2}, "what": "one periodic stack of amorphous La₀.₈Y₀.₂O₁.₀₉N₀.₂₇ and InAs(001), with two interfaces", "formula": "In48La48Y12As40N18O75", "method": "A stack is periodic, with two abrupt interfaces on InAs(001), and has no native oxide, interlayer, hydrogen or fixed charge. Both of the channel's faces end in In. The insulator has just enough extra anions to take the electrons of the faces' cut bonds. The insulator was melted and quenched between the faces by the learned potential PET-MAD, with every mass set to 25 u, under restraints that keep the channel whole, its back bonds free of anions, the anions apart and the film unpolarised. Then r²SCAN relaxed it for up to about eight steps at one k-point, with the channel's inner planes held, and lined up the two sides by the potentials at their atoms. The insulator's edges are medians over 6 cells of the glass alone, which PET-MAD quenched and r²SCAN relaxed. They are from PBE0 with 1/ε∞ of exact exchange, in one snapshot of PET-MAD's zero-point and 300 K vibrations. The channel's edges are HSE06's at r²SCAN's lattice, with the valence edge raised as spin–orbit coupling raises r²SCAN's. The code is our DFT code, but for the channel's lattice and spin–orbit shift and the glass's ε∞, which are VASP's.", "check_against_measurements": {"summary": "This method failed its check, against internal photoemission from one group on 12 channels and photoemission from seven groups on silicon. Between channels, a change in the insulator's conduction edge over the channel's valence edge was 0.68 eV off (root mean square), where 0.5 was allowed and predicting no change gives 0.70. A change of insulator was 0.69 eV off for electrons, against 0.64, and 0.87 for holes, against 0.92. Without silica, both were about twice as far off as predicting no change. Against internal photoemission, the conduction edges of insulators other than silica lay 0.5 eV too low on silicon, on average, and 0.5 eV too high on germanium. Barriers for holes were 0.7 eV too high on average, and Al₂O₃'s and HfO₂'s on silicon 0.9 to 2.3 eV too high. Nine of the alloy channels weren't compared, SiGe among them. The channel's gap, which the barrier for electrons subtracts, is unchecked, as are the density, the permittivity and the bonds.", "properties": {}}, "caveats": ["The potential feels no long-range field, and it sets where the ions near the interface end up, and so the interface's dipole. Melting eight pairs again in r²SCAN moved their mean barriers by up to 0.7 eV, and the standard errors leave that out.", "A stack has a gap if r²SCAN gives it over 0.3 eV at its one k-point. The others are averaged in, and the mean is unsound if they are the majority.", "By our own rule, a cell is partly crystallised if its cations' strongest Bragg peak is over half a perfect crystal's. Glassy ones have 0.15 to 0.4 of it, and some lie between.", "The hybrid's gaps of these glasses can miss those of real films by about 2 eV either way. Silica's is 9.9 eV against a measured 8.9 (Afanas'ev and Stesmans, 2000)."], "this_stack": {"electron_barrier_ev": 1.975, "hole_barrier_ev": 1.076, "r2scan_gap_at_one_k_point_ev": 0.212}, "mean_of_all_stacks": {"electron_barrier_ev": 2.286, "hole_barrier_ev": 0.764, "percent_with_a_gap": 70.0}, "partly_crystallised": false, "strongest_bragg_peak_of_the_cations": 0.308, "mean_atom_of_the_channel_faces": {"bonds_to_insulator_anions": 1.938, "bonds_to_insulator_cations": 0.125, "bonds_along_the_face": 0.0, "share_with_under_four_bonds": 0.062}, "largest_force_left_ev_angstrom": 0.144, "quench_ps": 13.8, "structure_from_learned_potential": {"lattice_angstrom": [[12.219, 0.0, 0.0], [0.0, 12.219, 0.0], [0.0, 0.0, 36.142]], "sites_fractional": [["In", 0.9544, 0.9577, 0.4196], ["In", 0.3045, 0.3109, 0.4277], ["In", 0.0503, 0.5363, 0.4327], ["In", 0.246, 0.7611, 0.4242], ["In", 0.4821, 0.9786, 0.4229], ["In", 0.7522, 0.2471, 0.4214], ["In", 0.5406, 0.5161, 0.4139], ["In", 0.7336, 0.7411, 0.4242], ["As", 0.1416, 0.3913, 0.3864], ["As", 0.3738, 0.1344, 0.3869], ["As", 0.1217, 0.8815, 0.3803], ["As", 0.3792, 0.6316, 0.3834], ["As", 0.6395, 0.3686, 0.376], ["As", 0.8788, 0.1245, 0.3812], ["As", 0.6196, 0.8721, 0.3798], ["As", 0.8852, 0.6204, 0.3867], ["In", 0.0104, 0.2588, 0.3398], ["In", 0.2523, 0.0072, 0.3386], ["In", 0.9976, 0.7463, 0.339], ["In", 0.256, 0.5078, 0.3382], ["In", 0.4968, 0.2449, 0.3377], ["In", 0.7467, 0.9986, 0.3376], ["In", 0.499, 0.7502, 0.337], ["In", 0.7644, 0.5093, 0.3379], ["As", 0.125, 0.125, 0.2958], ["As", 0.375, 0.375, 0.2958], ["As", 0.125, 0.625, 0.2958], ["As", 0.375, 0.875, 0.2958], ["As", 0.625, 0.125, 0.2958], ["As", 0.875, 0.375, 0.2958], ["As", 0.625, 0.625, 0.2958], ["As", 0.875, 0.875, 0.2958], ["In", 0.0, 0.0, 0.2536], ["In", 0.25, 0.25, 0.2536], ["In", 0.0, 0.5, 0.2536], ["In", 0.25, 0.75, 0.2536], ["In", 0.5, 0.0, 0.2536], ["In", 0.75, 0.25, 0.2536], ["In", 0.5, 0.5, 0.2536], ["In", 0.75, 0.75, 0.2536], ["As", 0.125, 0.375, 0.2113], ["As", 0.375, 0.125, 0.2113], ["As", 0.125, 0.875, 0.2113], ["As", 0.375, 0.625, 0.2113], ["As", 0.625, 0.375, 0.2113], ["As", 0.875, 0.125, 0.2113], ["As", 0.625, 0.875, 0.2113], ["As", 0.875, 0.625, 0.2113], ["In", 0.0, 0.25, 0.169], ["In", 0.25, 0.0, 0.169], ["In", 0.0, 0.75, 0.169], ["In", 0.25, 0.5, 0.169], ["In", 0.5, 0.25, 0.169], ["In", 0.75, 0.0, 0.169], ["In", 0.5, 0.75, 0.169], ["In", 0.75, 0.5, 0.169], ["As", 0.125, 0.125, 0.1268], ["As", 0.375, 0.375, 0.1268], ["As", 0.125, 0.625, 0.1268], ["As", 0.375, 0.875, 0.1268], ["As", 0.625, 0.125, 0.1268], ["As", 0.875, 0.375, 0.1268], ["As", 0.625, 0.625, 0.1268], ["As", 0.875, 0.875, 0.1268], ["In", 0.0071, 0.9933, 0.0847], ["In", 0.2615, 0.2413, 0.0832], ["In", 0.9951, 0.5022, 0.0851], ["In", 0.2532, 0.7482, 0.0851], ["In", 0.507, 0.994, 0.0828], ["In", 0.7499, 0.2498, 0.0847], ["In", 0.5034, 0.4953, 0.0851], ["In", 0.7557, 0.7464, 0.0831], ["As", 0.1374, 0.3879, 0.0442], ["As", 0.3807, 0.1076, 0.035], ["As", 0.1324, 0.8672, 0.0408], ["As", 0.3842, 0.6248, 0.0398], ["As", 0.6341, 0.3816, 0.0394], ["As", 0.8781, 0.118, 0.0409], ["As", 0.6517, 0.8878, 0.0373], ["As", 0.874, 0.6177, 0.0387], ["In", 0.044, 0.2229, 0.0132], ["In", 0.2474, 0.9781, 0.9901], ["In", 0.0068, 0.743, 0.9983], ["In", 0.2166, 0.5483, 0.0013], ["In", 0.5338, 0.2281, 0.0031], ["In", 0.8382, 0.9643, 0.9891], ["In", 0.5434, 0.7325, 0.0045], ["In", 0.741, 0.5138, 0.9898], ["N", 0.1327, 0.6736, 0.4591], ["La", 0.2985, 0.4909, 0.5918], ["La", 0.6059, 0.0621, 0.5818], ["N", 0.707, 0.7435, 0.7803], ["La", 0.8522, 0.8715, 0.6311], ["O", 0.3824, 0.59, 0.6404], ["O", 0.7128, 0.2373, 0.7793], ["La", 0.8373, 0.4108, 0.8753], ["O", 0.4345, 0.3999, 0.4545], ["Y", 0.1153, 0.2933, 0.62], ["O", 0.2371, 0.3087, 0.5674], ["La", 0.0714, 0.0843, 0.9284], ["Y", 0.987, 0.7795, 0.4832], ["La", 0.3123, 0.7401, 0.8171], ["Y", 0.0792, 0.5555, 0.8495], ["La", 0.7943, 0.5121, 0.4846], ["La", 0.5471, 0.2618, 0.497], ["O", 0.2163, 0.1353, 0.6246], ["N", 0.8272, 0.4345, 0.9453], ["La", 0.1073, 0.2547, 0.7317], ["O", 0.2581, 0.6881, 0.5804], ["O", 0.5091, 0.8999, 0.5686], ["La", 0.8888, 0.4045, 0.6709], ["O", 0.4489, 0.5724, 0.8132], ["O", 0.3255, 0.9053, 0.4498], ["La", 0.7918, 0.9878, 0.8876], ["La", 0.8102, 0.269, 0.5384], ["N", 0.9062, 0.8327, 0.9618], ["O", 0.7223, 0.4964, 0.8219], ["La", 0.3118, 0.0152, 0.7706], ["O", 0.6286, 0.6548, 0.6043], ["La", 0.3608, 0.1894, 0.6694], ["O", 0.9823, 0.4362, 0.4753], ["O", 0.1909, 0.243, 0.7922], ["O", 0.8672, 0.8241, 0.8683], ["O", 0.9964, 0.2621, 0.9571], ["La", 0.6227, 0.2683, 0.6407], ["La", 0.4913, 0.5613, 0.4967], ["O", 0.4461, 0.5566, 0.9085], ["O", 0.8361, 0.4639, 0.5516], ["La", 0.2268, 0.7529, 0.9232], ["O", 0.2784, 0.4605, 0.9544], ["La", 0.6303, 0.6251, 0.6667], ["O", 0.0266, 0.4034, 0.8872], ["O", 0.215, 0.9219, 0.8205], ["La", 0.8361, 0.0953, 0.7014], ["La", 0.2024, 0.046, 0.4701], ["O", 0.8761, 0.0688, 0.9397], ["Y", 0.5904, 0.9518, 0.6881], ["Y", 0.2217, 0.673, 0.5182], ["La", 0.5578, 0.5081, 0.858], ["La", 0.8183, 0.7081, 0.9204], ["O", 0.4579, 0.1536, 0.6153], ["O", 0.4572, 0.5353, 0.5612], ["O", 0.7086, 0.4517, 0.6412], ["O", 0.7025, 0.011, 0.6413], ["O", 0.913, 0.5958, 0.878], ["N", 0.2177, 0.9409, 0.9314], ["O", 0.1967, 0.8367, 0.6551], ["La", 0.5982, 0.2999, 0.7283], ["O", 0.7467, 0.7661, 0.6792], ["O", 0.1529, 0.5185, 0.5398], ["O", 0.5036, 0.8086, 0.6583], ["La", 0.4591, 0.7292, 0.5958], ["O", 0.3915, 0.7269, 0.5112], ["N", 0.459, 0.9069, 0.738], ["O", 0.1378, 0.7248, 0.8663], ["O", 0.9751, 0.6539, 0.7055], ["La", 0.9752, 0.586, 0.5648], ["La", 0.5604, 0.1963, 0.8191], ["N", 0.6135, 0.6164, 0.9665], ["La", 0.0185, 0.4515, 0.9495], ["Y", 0.3446, 0.4835, 0.689], ["O", 0.0277, 0.9825, 0.477], ["O", 0.2234, 0.6239, 0.7033], ["La", 0.4292, 0.9248, 0.5125], ["O", 0.8917, 0.6569, 0.5102], ["La", 0.8362, 0.4094, 0.7761], ["O", 0.2294, 0.1031, 0.7129], ["O", 0.0127, 0.2394, 0.6676], ["O", 0.2346, 0.4149, 0.7373], ["N", 0.6622, 0.2597, 0.5774], ["O", 0.9541, 0.7926, 0.7946], ["O", 0.675, 0.6631, 0.8754], ["La", 0.0894, 0.563, 0.7495], ["O", 0.3722, 0.806, 0.8765], ["Y", 0.0367, 0.8678, 0.8394], ["O", 0.4774, 0.6066, 0.7132], ["O", 0.0061, 0.2354, 0.5539], ["O", 0.484, 0.0469, 0.9116], ["O", 0.9581, 0.5441, 0.8031], ["O", 0.4741, 0.3272, 0.9522], ["La", 0.3151, 0.4099, 0.7953], ["O", 0.7634, 0.2652, 0.6852], ["N", 0.11, 0.6369, 0.9659], ["N", 0.6443, 0.1424, 0.9676], ["O", 0.2176, 0.41, 0.8521], ["La", 0.0913, 0.6578, 0.658], ["N", 0.6294, 0.4342, 0.5113], ["O", 0.9115, 0.2917, 0.8252], ["O", 0.6962, 0.472, 0.7348], ["O", 0.4381, 0.0568, 0.8156], ["La", 0.857, 0.7999, 0.7314], ["N", 0.6383, 0.6139, 0.4518], ["Y", 0.8136, 0.2339, 0.9552], ["O", 0.6967, 0.0406, 0.8304], ["O", 0.9922, 0.7282, 0.6084], ["N", 0.5591, 0.0025, 0.4735], ["La", 0.3624, 0.7636, 0.6973], ["O", 0.2304, 0.023, 0.5345], ["O", 0.4634, 0.1281, 0.5359], ["La", 0.5695, 0.2146, 0.9123], ["La", 0.606, 0.9063, 0.7858], ["La", 0.3294, 0.0016, 0.8775], ["La", 0.9966, 0.0456, 0.5478], ["Y", 0.3197, 0.1507, 0.5722], ["La", 0.0951, 0.2514, 0.8451], ["La", 0.5319, 0.7423, 0.9093], ["O", 0.9522, 0.1461, 0.7497], ["Y", 0.4629, 0.499, 0.9646], ["La", 0.1163, 0.346, 0.5142], ["N", 0.8433, 0.8581, 0.4498], ["N", 0.4086, 0.8335, 0.766], ["La", 0.7438, 0.0121, 0.4803], ["Y", 0.5608, 0.9731, 0.9608], ["O", 0.8011, 0.0583, 0.541], ["N", 0.7309, 0.215, 0.4763], ["O", 0.2159, 0.1796, 0.8913], ["O", 0.4528, 0.8231, 0.9618], ["O", 0.0283, 0.4686, 0.6253], ["O", 0.1358, 0.1072, 0.9861], ["La", 0.1032, 0.0113, 0.6647], ["O", 0.976, 0.043, 0.8543], ["N", 0.9328, 0.9361, 0.6845], ["O", 0.9778, 0.4088, 0.7296], ["O", 0.6701, 0.8806, 0.9249], ["Y", 0.8251, 0.6811, 0.8261], ["O", 0.093, 0.7895, 0.5319], ["O", 0.2556, 0.3685, 0.6484], ["O", 0.4744, 0.3521, 0.6804], ["O", 0.4764, 0.3085, 0.7773], ["La", 0.587, 0.6018, 0.7662], ["La", 0.1568, 0.8503, 0.5893], ["La", 0.3105, 0.3528, 0.9042], ["N", 0.0111, 0.9695, 0.604], ["La", 0.6505, 0.4793, 0.5764], ["O", 0.718, 0.9679, 0.7352], ["O", 0.2227, 0.2357, 0.4733], ["O", 0.2014, 0.5873, 0.8014], ["La", 0.8564, 0.1216, 0.8034], ["O", 0.7526, 0.239, 0.897], ["O", 0.5396, 0.1289, 0.6934], ["O", 0.4787, 0.3262, 0.8642]]}, "structure_after_r2scan": {"lattice_angstrom": [[12.219, 0.0, 0.0], [0.0, 12.219, 0.0], [0.0, 0.0, 36.142]], "sites_fractional": [["In", 0.9416, 0.9569, 0.4202], ["In", 0.2979, 0.3132, 0.4288], ["In", 0.0411, 0.5378, 0.4332], ["In", 0.2334, 0.7634, 0.4244], ["In", 0.4718, 0.9754, 0.4238], ["In", 0.7438, 0.25, 0.4226], ["In", 0.5301, 0.5161, 0.4146], ["In", 0.7214, 0.7451, 0.4246], ["As", 0.1348, 0.3911, 0.3876], ["As", 0.3691, 0.1365, 0.3878], ["As", 0.1118, 0.8845, 0.3803], ["As", 0.3711, 0.6349, 0.3837], ["As", 0.6339, 0.3721, 0.3763], ["As", 0.8722, 0.1267, 0.3823], ["As", 0.6115, 0.8745, 0.379], ["As", 0.8775, 0.6242, 0.3874], ["In", 0.0094, 0.259, 0.3408], ["In", 0.2511, 0.007, 0.3398], ["In", 0.9946, 0.7443, 0.3395], ["In", 0.2519, 0.5047, 0.3395], ["In", 0.4946, 0.2433, 0.3386], ["In", 0.7449, 0.9981, 0.3384], ["In", 0.4953, 0.7476, 0.337], ["In", 0.7634, 0.5087, 0.3383], ["As", 0.125, 0.125, 0.2958], ["As", 0.375, 0.375, 0.2958], ["As", 0.125, 0.625, 0.2958], ["As", 0.375, 0.875, 0.2958], ["As", 0.625, 0.125, 0.2958], ["As", 0.875, 0.375, 0.2958], ["As", 0.625, 0.625, 0.2958], ["As", 0.875, 0.875, 0.2958], ["In", 0.0, 0.0, 0.2536], ["In", 0.25, 0.25, 0.2536], ["In", 0.0, 0.5, 0.2536], ["In", 0.25, 0.75, 0.2536], ["In", 0.5, 0.0, 0.2536], ["In", 0.75, 0.25, 0.2536], ["In", 0.5, 0.5, 0.2536], ["In", 0.75, 0.75, 0.2536], ["As", 0.125, 0.375, 0.2113], ["As", 0.375, 0.125, 0.2113], ["As", 0.125, 0.875, 0.2113], ["As", 0.375, 0.625, 0.2113], ["As", 0.625, 0.375, 0.2113], ["As", 0.875, 0.125, 0.2113], ["As", 0.625, 0.875, 0.2113], ["As", 0.875, 0.625, 0.2113], ["In", 0.0, 0.25, 0.169], ["In", 0.25, 0.0, 0.169], ["In", 0.0, 0.75, 0.169], ["In", 0.25, 0.5, 0.169], ["In", 0.5, 0.25, 0.169], ["In", 0.75, 0.0, 0.169], ["In", 0.5, 0.75, 0.169], ["In", 0.75, 0.5, 0.169], ["As", 0.125, 0.125, 0.1268], ["As", 0.375, 0.375, 0.1268], ["As", 0.125, 0.625, 0.1268], ["As", 0.375, 0.875, 0.1268], ["As", 0.625, 0.125, 0.1268], ["As", 0.875, 0.375, 0.1268], ["As", 0.625, 0.625, 0.1268], ["As", 0.875, 0.875, 0.1268], ["In", 0.005, 0.9948, 0.0841], ["In", 0.2597, 0.2427, 0.0829], ["In", 0.9938, 0.5026, 0.0848], ["In", 0.2512, 0.7497, 0.0849], ["In", 0.5037, 0.997, 0.082], ["In", 0.7504, 0.2491, 0.0844], ["In", 0.4999, 0.4975, 0.0848], ["In", 0.7538, 0.7476, 0.0832], ["As", 0.1337, 0.3866, 0.0444], ["As", 0.3734, 0.107, 0.0345], ["As", 0.1277, 0.866, 0.0409], ["As", 0.3769, 0.6239, 0.04], ["As", 0.6313, 0.3822, 0.0412], ["As", 0.8703, 0.1138, 0.0409], ["As", 0.6499, 0.8894, 0.038], ["As", 0.8663, 0.6149, 0.0392], ["In", 0.0343, 0.2239, 0.0138], ["In", 0.2396, 0.9763, 0.9894], ["In", 0.9982, 0.7422, 0.9993], ["In", 0.2064, 0.5468, 0.001], ["In", 0.5244, 0.2347, 0.0043], ["In", 0.8241, 0.9615, 0.9877], ["In", 0.5352, 0.7365, 0.0053], ["In", 0.7268, 0.5158, 0.9902], ["N", 0.1234, 0.6754, 0.4602], ["La", 0.2795, 0.4916, 0.5921], ["La", 0.5881, 0.068, 0.5819], ["N", 0.6801, 0.7475, 0.7807], ["La", 0.8259, 0.8748, 0.6302], ["O", 0.3762, 0.5868, 0.6394], ["O", 0.6843, 0.242, 0.7799], ["La", 0.8157, 0.4139, 0.8751], ["O", 0.4242, 0.4095, 0.4558], ["Y", 0.0885, 0.2963, 0.6186], ["O", 0.2205, 0.3119, 0.567], ["La", 0.0578, 0.0836, 0.9308], ["Y", 0.9727, 0.7783, 0.4827], ["La", 0.2866, 0.7448, 0.8159], ["Y", 0.055, 0.5587, 0.8491], ["La", 0.7775, 0.5133, 0.4833], ["La", 0.5316, 0.2742, 0.4986], ["O", 0.1936, 0.1387, 0.6237], ["N", 0.8105, 0.4308, 0.9473], ["La", 0.0794, 0.2596, 0.7308], ["O", 0.2306, 0.6885, 0.583], ["O", 0.4823, 0.9123, 0.5703], ["La", 0.8616, 0.4115, 0.67], ["O", 0.4229, 0.5761, 0.8125], ["O", 0.3108, 0.9092, 0.45], ["La", 0.7739, 0.9982, 0.8865], ["La", 0.7931, 0.2751, 0.5405], ["N", 0.9005, 0.8319, 0.9621], ["O", 0.701, 0.4966, 0.8251], ["La", 0.2884, 0.0214, 0.7704], ["O", 0.6051, 0.6657, 0.6023], ["La", 0.3357, 0.1934, 0.6692], ["O", 0.97, 0.4384, 0.4752], ["O", 0.1604, 0.2488, 0.7921], ["O", 0.8471, 0.8309, 0.8687], ["O", 0.9849, 0.2635, 0.9586], ["La", 0.5944, 0.2808, 0.6401], ["La", 0.4763, 0.5728, 0.4959], ["O", 0.4314, 0.571, 0.9092], ["O", 0.816, 0.4689, 0.5518], ["La", 0.2053, 0.7521, 0.922], ["O", 0.2687, 0.4639, 0.9542], ["La", 0.5927, 0.6339, 0.6648], ["O", 0.0034, 0.4047, 0.8869], ["O", 0.1915, 0.9267, 0.8217], ["La", 0.8087, 0.1, 0.6977], ["La", 0.1854, 0.049, 0.4699], ["O", 0.8618, 0.0689, 0.9406], ["Y", 0.567, 0.9508, 0.6873], ["Y", 0.2062, 0.6741, 0.5201], ["La", 0.5341, 0.5162, 0.8573], ["La", 0.7992, 0.7164, 0.9213], ["O", 0.4359, 0.1639, 0.6146], ["O", 0.4349, 0.5389, 0.5595], ["O", 0.6805, 0.4623, 0.6415], ["O", 0.6785, 0.0187, 0.6418], ["O", 0.8894, 0.5999, 0.8792], ["N", 0.2004, 0.9389, 0.932], ["O", 0.1672, 0.842, 0.6547], ["La", 0.5697, 0.2988, 0.7286], ["O", 0.7063, 0.7796, 0.6805], ["O", 0.1379, 0.5187, 0.5392], ["O", 0.4726, 0.8154, 0.6576], ["La", 0.4333, 0.7349, 0.593], ["O", 0.3749, 0.7377, 0.5177], ["N", 0.4311, 0.9126, 0.7385], ["O", 0.1134, 0.7278, 0.8662], ["O", 0.9441, 0.6585, 0.7059], ["La", 0.9577, 0.5894, 0.5643], ["La", 0.5345, 0.2016, 0.82], ["N", 0.6049, 0.6229, 0.9667], ["La", 0.9996, 0.4537, 0.9492], ["Y", 0.3175, 0.4881, 0.6885], ["O", 0.0135, 0.9828, 0.4773], ["O", 0.1942, 0.6282, 0.7013], ["La", 0.4105, 0.9328, 0.5133], ["O", 0.8734, 0.6575, 0.508], ["La", 0.8088, 0.4132, 0.7762], ["O", 0.2032, 0.1082, 0.7127], ["O", 0.9887, 0.2393, 0.6664], ["O", 0.2058, 0.4204, 0.7371], ["N", 0.6421, 0.269, 0.5772], ["O", 0.93, 0.7964, 0.7951], ["O", 0.651, 0.6751, 0.8748], ["La", 0.0617, 0.5675, 0.7487], ["O", 0.3546, 0.8102, 0.8752], ["Y", 0.0136, 0.8731, 0.8392], ["O", 0.446, 0.6146, 0.7132], ["O", 0.9892, 0.244, 0.5576], ["O", 0.4676, 0.0501, 0.9125], ["O", 0.9332, 0.546, 0.8039], ["O", 0.468, 0.3355, 0.9548], ["La", 0.2867, 0.4119, 0.7947], ["O", 0.7371, 0.2724, 0.6836], ["N", 0.0982, 0.6343, 0.9667], ["N", 0.6319, 0.1462, 0.969], ["O", 0.1968, 0.4124, 0.8532], ["La", 0.0598, 0.6687, 0.6577], ["N", 0.6109, 0.4461, 0.5108], ["O", 0.8854, 0.2931, 0.825], ["O", 0.6651, 0.472, 0.737], ["O", 0.4109, 0.0615, 0.8174], ["La", 0.8275, 0.8062, 0.7309], ["N", 0.6253, 0.619, 0.4514], ["Y", 0.7994, 0.2351, 0.9558], ["O", 0.6709, 0.0443, 0.8305], ["O", 0.9579, 0.7303, 0.6077], ["N", 0.551, 0.9892, 0.4744], ["La", 0.3333, 0.7713, 0.6978], ["O", 0.2093, 0.0256, 0.5346], ["O", 0.4434, 0.1344, 0.5344], ["La", 0.5534, 0.2191, 0.9137], ["La", 0.5802, 0.9114, 0.7857], ["La", 0.3113, 0.0035, 0.8763], ["La", 0.976, 0.053, 0.5483], ["Y", 0.3004, 0.1544, 0.5719], ["La", 0.0679, 0.2498, 0.8454], ["La", 0.5134, 0.754, 0.9094], ["O", 0.923, 0.1527, 0.7475], ["Y", 0.45, 0.5071, 0.9638], ["La", 0.1011, 0.3484, 0.5141], ["N", 0.8289, 0.8615, 0.4509], ["N", 0.3805, 0.8384, 0.7652], ["La", 0.7302, 0.0161, 0.4807], ["Y", 0.5447, 0.9804, 0.9621], ["O", 0.7795, 0.0637, 0.5429], ["N", 0.7158, 0.2223, 0.4774], ["O", 0.1945, 0.1793, 0.8916], ["O", 0.4418, 0.8287, 0.9651], ["O", 0.0002, 0.4711, 0.6242], ["O", 0.1271, 0.1065, 0.9879], ["La", 0.0769, 0.0173, 0.6642], ["O", 0.952, 0.0481, 0.8533], ["N", 0.9067, 0.9371, 0.6832], ["O", 0.9493, 0.4138, 0.7291], ["O", 0.6596, 0.8888, 0.9276], ["Y", 0.8004, 0.688, 0.8267], ["O", 0.0695, 0.7803, 0.5334], ["O", 0.2292, 0.3754, 0.6479], ["O", 0.4439, 0.3559, 0.6826], ["O", 0.4471, 0.3072, 0.778], ["La", 0.5578, 0.6078, 0.7648], ["La", 0.1336, 0.8561, 0.5886], ["La", 0.2901, 0.3524, 0.9036], ["N", 0.988, 0.9747, 0.603], ["La", 0.632, 0.491, 0.5758], ["O", 0.6942, 0.9759, 0.7354], ["O", 0.2113, 0.238, 0.4738], ["O", 0.1738, 0.5912, 0.8013], ["La", 0.8282, 0.1248, 0.8006], ["O", 0.7358, 0.2375, 0.8982], ["O", 0.5125, 0.1319, 0.6932], ["O", 0.4578, 0.3301, 0.8669]]}, "definitions": "The barrier for holes is the channel's valence edge less the insulator's, and that for electrons is the insulator's conduction edge less the channel's. By our own rule, the glass's valence edge passes over one filled level for every 20 anions, which in oxides usually puts it 0.2 to 0.7 eV under the highest, and with nitrogen can put it further. Its conduction edge passes over up to as many empty levels that are spread over fewer than ten atoms.", "run_times": ["r²SCAN and HSE06 on the channel's crystal in our DFT code (8 atoms): 52 s on 16 vCPUs (AMD EPYC).", "melt, quench and vibrations of the glass with PET-MAD, 6 runs (92 atoms): 670 to 2,050 s each on 4 vCPUs (AMD EPYC, Intel Xeon).", "r²SCAN relaxation of the glass in our DFT code, 6 runs (92 atoms): 387 to 1,083 s each on 16 vCPUs (AMD EPYC, Intel Xeon).", "levels of the glass in our DFT code, once with HSE06 and twice with dielectric-dependent PBE0, 6 runs (92 atoms): 293 to 588 s each on 16 vCPUs (AMD EPYC, Intel Xeon).", "melt and quench of the insulator on the channel with PET-MAD, 10 runs (241 atoms): 546 to 1,557 s each on 16 vCPUs (AMD EPYC, Intel Xeon).", "r²SCAN relaxation of the stack in our DFT code, 10 runs (241 atoms): 562 to 1,606 s each on 16 vCPUs (AMD EPYC, Intel Xeon)."]}